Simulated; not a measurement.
{"material": "amorphous La₂Sn₂O₇ on 4H-SiC", "family": "amorphous insulators on GaN and silicon carbide", "design": {"channel": "4H-SiC", "host": "La", "guest": "Sn", "share": 0.5, "nitrogen": 0}, "what": "one periodic stack of amorphous La₂Sn₂O₇ and 4H-SiC(0001), with two interfaces", "formula": "La16Sn16C120H24O68Si120", "method": "Quenched from the melt with the learned potential PET-MAD, and partly relaxed in r²SCAN with the channel's inner planes held. The barriers use this stack's line-up, HSE06 edges for the channel, and dielectric-dependent PBE0 edges for the vibrating glass. The channel is two mirrored halves, whose backs are capped with hydrogen and face each other across a gap.", "check_against_measurements": {"summary": "Barriers for holes were compared with 18 photoemission values from three groups, mostly of simple oxides on GaN. A change of insulator within one group's values was 0.63 eV off, against 1.03 eV for predicting no change, but among the metal oxides alone it was hardly better than predicting no change. Barriers for electrons failed the same check (1.6 eV off, no better than no change), and oxynitrides, the interface's own dipole and the other properties are unchecked.", "properties": {"barrier for holes": {"bar": "missed, with an error in a change of 0.63 eV, where 0.5 was allowed and predicting no change gives 1.03", "least_change_taken_as_resolved": "0.65 eV"}}, "failed": {"barrier for electrons": "an error in a change of 1.63 eV, against a bar of 0.50 and 1.60 for predicting no change"}}, "known_limit": "Against 12 measured cases on GaN and SiC, ten of this method's conduction edges were within about 0.8 eV, as often high as low. MgO's was about 3 eV too low, and that of an oxide of Al and Ti 1.5 eV too high. So a change in the barrier for electrons between insulators was no better than predicting none.", "caveats": ["By our own rule, a cell is partly crystallised if its cations' strongest Bragg peak is over half a perfect crystal's. Glassy ones have 0.15 to 0.4 of it, and some lie between.", "The hybrid's gaps of these glasses can miss those of real films by about 2 eV either way. Silica's is 9.9 eV against a measured 8.9 (Afanas'ev and Stesmans, 2000), and MgO's barriers on GaN are 2.3 eV for holes and 0.1 for electrons, against a measured 1.2 and 2.8 (Supardan and colleagues, 2019)."], "quench_ps": 13.8, "partly_crystallised": false, "strongest_bragg_peak_of_the_cations": 0.263, "barriers_ev": {"electrons": null, "holes": null}, "r2scan_gap_at_one_k_point_ev": 0.023, "largest_force_left_ev_angstrom": 0.191, "structure_from_learned_potential": {"lattice_angstrom": [[9.228, 5.328, 0.0], [-9.228, 5.328, 0.0], [0.0, 0.0, 45.101]], "sites_fractional": [["Si", 0.9942, 0.4963, 0.6075], ["Si", 0.1656, 0.834, 0.6065], ["Si", 0.9988, 0.0013, 0.609], ["Si", 0.1643, 0.334, 0.609], ["Si", 0.3338, 0.6653, 0.6062], ["Si", 0.3301, 0.1656, 0.6087], ["Si", 0.498, 0.4988, 0.6081], ["Si", 0.6677, 0.8355, 0.6069], ["Si", 0.4985, 0.9992, 0.6084], ["Si", 0.6623, 0.3306, 0.6086], ["Si", 0.8337, 0.6657, 0.6105], ["Si", 0.8325, 0.1675, 0.6088], ["C", 0.1652, 0.6648, 0.5937], ["C", 0.3332, 0.0007, 0.5935], ["C", 0.165, 0.1684, 0.5942], ["C", 0.3319, 0.4984, 0.5935], ["C", 0.4991, 0.8331, 0.5931], ["C", 0.4972, 0.3329, 0.594], ["C", 0.6664, 0.666, 0.5946], ["C", 0.8329, 0.0011, 0.5936], ["C", 0.6645, 0.1652, 0.5941], ["C", 0.8301, 0.4991, 0.5939], ["C", 0.9978, 0.8327, 0.5941], ["C", 0.9995, 0.3331, 0.5936], ["Si", 0.1662, 0.6661, 0.5519], ["Si", 0.3336, 0.0006, 0.5521], ["Si", 0.1662, 0.1671, 0.5525], ["Si", 0.3329, 0.4992, 0.5519], ["Si", 0.5, 0.8336, 0.5517], ["Si", 0.4994, 0.3332, 0.5523], ["Si", 0.667, 0.6663, 0.5525], ["Si", 0.8335, 0.0004, 0.5522], ["Si", 0.6662, 0.1663, 0.5524], ["Si", 0.8325, 0.5, 0.5524], ["Si", 0.999, 0.833, 0.5524], ["Si", 0.9998, 0.3329, 0.5522], ["C", 0.1667, 0.5, 0.538], ["C", 0.3333, 0.8333, 0.538], ["C", 0.1667, 1.0, 0.538], ["C", 0.3333, 0.3333, 0.538], ["C", 0.5, 0.6667, 0.538], ["C", 0.5, 0.1667, 0.538], ["C", 0.6667, 0.5, 0.538], ["C", 0.8333, 0.8333, 0.538], ["C", 0.6667, 1.0, 0.538], ["C", 0.8333, 0.3333, 0.538], ["C", 0.0, 0.6667, 0.538], ["C", 0.0, 0.1667, 0.538], ["Si", 0.1667, 0.5, 0.496], ["Si", 0.3333, 0.8333, 0.496], ["Si", 0.1667, 1.0, 0.496], ["Si", 0.3333, 0.3333, 0.496], ["Si", 0.5, 0.6667, 0.496], ["Si", 0.5, 0.1667, 0.496], ["Si", 0.6667, 0.5, 0.496], ["Si", 0.8333, 0.8333, 0.496], ["Si", 0.6667, 1.0, 0.496], ["Si", 0.8333, 0.3333, 0.496], ["Si", 0.0, 0.6667, 0.496], ["Si", 0.0, 0.1667, 0.496], ["C", 0.1667, 0.6667, 0.482], ["C", 0.3333, 0.0, 0.482], ["C", 0.1667, 0.1667, 0.482], ["C", 0.3333, 0.5, 0.482], ["C", 0.5, 0.8333, 0.482], ["C", 0.5, 0.3333, 0.482], ["C", 0.6667, 0.6667, 0.482], ["C", 0.8333, 0.0, 0.482], ["C", 0.6667, 0.1667, 0.482], ["C", 0.8333, 0.5, 0.482], ["C", 0.0, 0.8333, 0.482], ["C", 0.0, 0.3333, 0.482], ["Si", 0.1667, 0.6667, 0.4401], ["Si", 0.3333, 0.0, 0.4401], ["Si", 0.1667, 0.1667, 0.4401], ["Si", 0.3333, 0.5, 0.4401], ["Si", 0.5, 0.8333, 0.4401], ["Si", 0.5, 0.3333, 0.4401], ["Si", 0.6667, 0.6667, 0.4401], ["Si", 0.8333, 0.0, 0.4401], ["Si", 0.6667, 0.1667, 0.4401], ["Si", 0.8333, 0.5, 0.4401], ["Si", 0.0, 0.8333, 0.4401], ["Si", 0.0, 0.3333, 0.4401], ["C", 1.0, 0.5, 0.4263], ["C", 0.1667, 0.8333, 0.4263], ["C", 0.0, 0.0, 0.4263], ["C", 0.1667, 0.3333, 0.4263], ["C", 0.3333, 0.6667, 0.4263], ["C", 0.3333, 0.1667, 0.4263], ["C", 0.5, 0.5, 0.4263], ["C", 0.6667, 0.8333, 0.4263], ["C", 0.5, 1.0, 0.4263], ["C", 0.6667, 0.3333, 0.4263], ["C", 0.8333, 0.6667, 0.4263], ["C", 0.8333, 0.1667, 0.4263], ["Si", 1.0, 0.5, 0.3843], ["Si", 0.1667, 0.8333, 0.3843], ["Si", 0.0, 0.0, 0.3843], ["Si", 0.1667, 0.3333, 0.3843], ["Si", 0.3333, 0.6667, 0.3843], ["Si", 0.3333, 0.1667, 0.3843], ["Si", 0.5, 0.5, 0.3843], ["Si", 0.6667, 0.8333, 0.3843], ["Si", 0.5, 1.0, 0.3843], ["Si", 0.6667, 0.3333, 0.3843], ["Si", 0.8333, 0.6667, 0.3843], ["Si", 0.8333, 0.1667, 0.3843], ["C", 0.1667, 0.6667, 0.3703], ["C", 0.3333, 0.0, 0.3703], ["C", 0.1667, 0.1667, 0.3703], ["C", 0.3333, 0.5, 0.3703], ["C", 0.5, 0.8333, 0.3703], ["C", 0.5, 0.3333, 0.3703], ["C", 0.6667, 0.6667, 0.3703], ["C", 0.8333, 0.0, 0.3703], ["C", 0.6667, 0.1667, 0.3703], ["C", 0.8333, 0.5, 0.3703], ["C", 0.0, 0.8333, 0.3703], ["C", 0.0, 0.3333, 0.3703], ["H", 0.1667, 0.6667, 0.3466], ["H", 0.3333, 0.0, 0.3466], ["H", 0.1667, 0.1667, 0.3466], ["H", 0.3333, 0.5, 0.3466], ["H", 0.5, 0.8333, 0.3466], ["H", 0.5, 0.3333, 0.3466], ["H", 0.6667, 0.6667, 0.3466], ["H", 0.8333, 0.0, 0.3466], ["H", 0.6667, 0.1667, 0.3466], ["H", 0.8333, 0.5, 0.3466], ["H", 0.0, 0.8333, 0.3466], ["H", 0.0, 0.3333, 0.3466], ["Si", 0.9987, 0.4987, 0.997], ["Si", 0.169, 0.8364, 0.0002], ["Si", 0.9987, 0.9993, 0.0004], ["Si", 0.1683, 0.3368, 0.001], ["Si", 0.3355, 0.6677, 0.9983], ["Si", 0.3297, 0.1668, 0.0007], ["Si", 0.5034, 0.5012, 0.001], ["Si", 0.6685, 0.8344, 0.0009], ["Si", 0.4969, 0.004, 0.9991], ["Si", 0.6684, 0.3339, 0.9972], ["Si", 0.8386, 0.6685, 0.0008], ["Si", 0.8328, 0.1673, 0.9981], ["C", 0.1669, 0.6649, 0.0125], ["C", 0.333, 0.0021, 0.0149], ["C", 0.1648, 0.1686, 0.0148], ["C", 0.3367, 0.5028, 0.0141], ["C", 0.5, 0.8354, 0.013], ["C", 0.5023, 0.3339, 0.0133], ["C", 0.6697, 0.6679, 0.0144], ["C", 0.8319, 0.002, 0.0141], ["C", 0.6673, 0.1684, 0.0129], ["C", 0.8342, 0.4991, 0.0131], ["C", 0.0018, 0.8342, 0.0148], ["C", 0.9989, 0.3339, 0.0131], ["Si", 0.1663, 0.6657, 0.0549], ["Si", 0.3334, 0.0003, 0.0559], ["Si", 0.1661, 0.1669, 0.056], ["Si", 0.3339, 0.5007, 0.0558], ["Si", 0.4996, 0.8338, 0.0552], ["Si", 0.501, 0.3333, 0.0554], ["Si", 0.6674, 0.6669, 0.056], ["Si", 0.833, 0.0009, 0.0557], ["Si", 0.667, 0.1672, 0.0549], ["Si", 0.8336, 0.4993, 0.0551], ["Si", 0.0005, 0.8335, 0.056], ["Si", 0.9992, 0.3334, 0.0552], ["C", 0.1667, 0.5, 0.0697], ["C", 0.3333, 0.8333, 0.0697], ["C", 0.1667, 1.0, 0.0697], ["C", 0.3333, 0.3333, 0.0697], ["C", 0.5, 0.6667, 0.0697], ["C", 0.5, 0.1667, 0.0697], ["C", 0.6667, 0.5, 0.0697], ["C", 0.8333, 0.8333, 0.0697], ["C", 0.6667, 1.0, 0.0697], ["C", 0.8333, 0.3333, 0.0697], ["C", 0.0, 0.6667, 0.0697], ["C", 0.0, 0.1667, 0.0697], ["Si", 0.1667, 0.5, 0.1117], ["Si", 0.3333, 0.8333, 0.1117], ["Si", 0.1667, 1.0, 0.1117], ["Si", 0.3333, 0.3333, 0.1117], ["Si", 0.5, 0.6667, 0.1117], ["Si", 0.5, 0.1667, 0.1117], ["Si", 0.6667, 0.5, 0.1117], ["Si", 0.8333, 0.8333, 0.1117], ["Si", 0.6667, 1.0, 0.1117], ["Si", 0.8333, 0.3333, 0.1117], ["Si", 0.0, 0.6667, 0.1117], ["Si", 0.0, 0.1667, 0.1117], ["C", 0.1667, 0.6667, 0.1256], ["C", 0.3333, 0.0, 0.1256], ["C", 0.1667, 0.1667, 0.1256], ["C", 0.3333, 0.5, 0.1256], ["C", 0.5, 0.8333, 0.1256], ["C", 0.5, 0.3333, 0.1256], ["C", 0.6667, 0.6667, 0.1256], ["C", 0.8333, 0.0, 0.1256], ["C", 0.6667, 0.1667, 0.1256], ["C", 0.8333, 0.5, 0.1256], ["C", 0.0, 0.8333, 0.1256], ["C", 0.0, 0.3333, 0.1256], ["Si", 0.1667, 0.6667, 0.1675], ["Si", 0.3333, 0.0, 0.1675], ["Si", 0.1667, 0.1667, 0.1675], ["Si", 0.3333, 0.5, 0.1675], ["Si", 0.5, 0.8333, 0.1675], ["Si", 0.5, 0.3333, 0.1675], ["Si", 0.6667, 0.6667, 0.1675], ["Si", 0.8333, 0.0, 0.1675], ["Si", 0.6667, 0.1667, 0.1675], ["Si", 0.8333, 0.5, 0.1675], ["Si", 0.0, 0.8333, 0.1675], ["Si", 0.0, 0.3333, 0.1675], ["C", 1.0, 0.5, 0.1813], ["C", 0.1667, 0.8333, 0.1813], ["C", 0.0, 0.0, 0.1813], ["C", 0.1667, 0.3333, 0.1813], ["C", 0.3333, 0.6667, 0.1813], ["C", 0.3333, 0.1667, 0.1813], ["C", 0.5, 0.5, 0.1813], ["C", 0.6667, 0.8333, 0.1813], ["C", 0.5, 1.0, 0.1813], ["C", 0.6667, 0.3333, 0.1813], ["C", 0.8333, 0.6667, 0.1813], ["C", 0.8333, 0.1667, 0.1813], ["Si", 1.0, 0.5, 0.2233], ["Si", 0.1667, 0.8333, 0.2233], ["Si", 0.0, 0.0, 0.2233], ["Si", 0.1667, 0.3333, 0.2233], ["Si", 0.3333, 0.6667, 0.2233], ["Si", 0.3333, 0.1667, 0.2233], ["Si", 0.5, 0.5, 0.2233], ["Si", 0.6667, 0.8333, 0.2233], ["Si", 0.5, 1.0, 0.2233], ["Si", 0.6667, 0.3333, 0.2233], ["Si", 0.8333, 0.6667, 0.2233], ["Si", 0.8333, 0.1667, 0.2233], ["C", 0.1667, 0.6667, 0.2373], ["C", 0.3333, 0.0, 0.2373], ["C", 0.1667, 0.1667, 0.2373], ["C", 0.3333, 0.5, 0.2373], ["C", 0.5, 0.8333, 0.2373], ["C", 0.5, 0.3333, 0.2373], ["C", 0.6667, 0.6667, 0.2373], ["C", 0.8333, 0.0, 0.2373], ["C", 0.6667, 0.1667, 0.2373], ["C", 0.8333, 0.5, 0.2373], ["C", 0.0, 0.8333, 0.2373], ["C", 0.0, 0.3333, 0.2373], ["H", 0.1667, 0.6667, 0.261], ["H", 0.3333, 0.0, 0.261], ["H", 0.1667, 0.1667, 0.261], ["H", 0.3333, 0.5, 0.261], ["H", 0.5, 0.8333, 0.261], ["H", 0.5, 0.3333, 0.261], ["H", 0.6667, 0.6667, 0.261], ["H", 0.8333, 0.0, 0.261], ["H", 0.6667, 0.1667, 0.261], ["H", 0.8333, 0.5, 0.261], ["H", 0.0, 0.8333, 0.261], ["H", 0.0, 0.3333, 0.261], ["La", 0.0824, 0.7225, 0.9244], ["O", 0.8387, 0.6631, 0.6464], ["O", 0.6444, 0.1596, 0.9099], ["Sn", 0.2412, 0.6474, 0.7953], ["O", 0.9836, 0.0146, 0.8534], ["O", 0.2501, 0.4192, 0.85], ["Sn", 0.401, 0.9011, 0.8591], ["Sn", 0.3219, 0.8294, 0.6694], ["O", 0.582, 0.6289, 0.8486], ["La", 0.0315, 0.8782, 0.6808], ["O", 0.8842, 0.483, 0.9007], ["O", 0.8208, 0.6764, 0.8141], ["O", 0.512, 0.513, 0.9639], ["O", 0.5478, 0.3502, 0.8363], ["O", 0.3074, 0.6928, 0.8425], ["O", 0.8892, 0.3862, 0.7633], ["O", 0.9317, 0.3572, 0.7022], ["O", 0.9499, 0.2755, 0.9005], ["O", 0.1586, 0.6528, 0.6884], ["O", 0.4812, 0.8145, 0.6925], ["Sn", 0.335, 0.4963, 0.9367], ["O", 0.9898, 0.1954, 0.7564], ["O", 0.653, 0.3272, 0.6439], ["O", 0.3442, 0.6629, 0.9617], ["O", 0.6264, 0.0384, 0.7343], ["La", 0.3782, 0.922, 0.7425], ["Sn", 0.4748, 0.1651, 0.8188], ["Sn", 0.4177, 0.6142, 0.8707], ["O", 0.8801, 0.6705, 0.7157], ["La", 0.5728, 0.9215, 0.9271], ["O", 0.2954, 0.9542, 0.6985], ["Sn", 0.9458, 0.8854, 0.888], ["O", 0.4872, 0.0092, 0.9634], ["O", 0.8344, 0.1711, 0.6441], ["La", 0.3285, 0.2786, 0.6854], ["O", 0.959, 0.2811, 0.8303], ["La", 0.9223, 0.6178, 0.7678], ["O", 0.1219, 0.9775, 0.9124], ["La", 0.4013, 0.1459, 0.9235], ["O", 0.2115, 0.449, 0.7847], ["O", 0.0029, 0.7506, 0.8672], ["La", 0.7511, 0.1342, 0.7762], ["O", 0.3404, 0.6644, 0.6433], ["La", 0.0545, 0.1581, 0.9294], ["O", 0.4928, 0.9847, 0.6446], ["La", 0.6416, 0.741, 0.8008], ["Sn", 0.4884, 0.3572, 0.7527], ["O", 0.8413, 0.669, 0.9644], ["O", 0.7996, 0.8843, 0.6973], ["O", 0.8343, 0.1708, 0.9613], ["O", 0.3241, 0.1656, 0.6442], ["La", 0.775, 0.4588, 0.6825], ["Sn", 0.0527, 0.0422, 0.7549], ["O", 0.544, 0.8459, 0.8741], ["Sn", 0.7331, 0.7275, 0.7266], ["O", 0.3143, 0.3254, 0.9146], ["O", 0.8167, 0.9551, 0.906], ["La", 0.7224, 0.0449, 0.6855], ["Sn", 0.8219, 0.3198, 0.9313], ["O", 0.2545, 0.5684, 0.9011], ["O", 0.9823, 0.4864, 0.6434], ["O", 0.5209, 0.6427, 0.9138], ["O", 0.6649, 0.8403, 0.6431], ["O", 0.8394, 0.8744, 0.7602], ["O", 0.1754, 0.3536, 0.9648], ["Sn", 0.5235, 0.68, 0.6684], ["O", 0.988, 0.4919, 0.9603], ["O", 0.3013, 0.988, 0.8349], ["O", 0.437, 0.7965, 0.7834], ["O", 0.3194, 0.1699, 0.9655], ["O", 0.0683, 0.6434, 0.8119], ["O", 0.1594, 0.6281, 0.7526], ["O", 0.6716, 0.3331, 0.9607], ["O", 0.1169, 0.8958, 0.7664], ["Sn", 0.1405, 0.2932, 0.8158], ["O", 0.1727, 0.8392, 0.9648], ["La", 0.0548, 0.8814, 0.8207], ["O", 0.1705, 0.8347, 0.6424], ["Sn", 0.0669, 0.406, 0.7412], ["O", 0.4896, 0.5025, 0.6448], ["O", 0.1702, 0.3488, 0.6457], ["O", 0.5606, 0.5862, 0.7021], ["La", 0.0545, 0.4729, 0.8669], ["Sn", 0.689, 0.6761, 0.9406], ["O", 0.0003, 0.0029, 0.6443], ["O", 0.9874, 0.9945, 0.9656], ["O", 0.7536, 0.9729, 0.8117], ["La", 0.7415, 0.5439, 0.8585], ["O", 0.5487, 0.3236, 0.7126], ["O", 0.8023, 0.687, 0.9054], ["O", 0.669, 0.8252, 0.9643], ["O", 0.5134, 0.1604, 0.7764], ["O", 0.2072, 0.4149, 0.7081], ["La", 0.7898, 0.0706, 0.8604], ["O", 0.3421, 0.9052, 0.9006], ["Sn", 0.1039, 0.4559, 0.6738], ["O", 0.5786, 0.078, 0.8396], ["O", 0.1377, 0.0917, 0.7149], ["O", 0.1523, 0.1332, 0.7969], ["O", 0.6564, 0.5755, 0.7599]]}, "structure_after_r2scan": {"lattice_angstrom": [[9.228, 5.328, 0.0], [-9.228, 5.328, 0.0], [0.0, 0.0, 45.101]], "sites_fractional": [["Si", 0.9974, 0.4977, 0.6084], ["Si", 0.1651, 0.8328, 0.6063], ["Si", 0.9989, 0.0002, 0.6096], ["Si", 0.1662, 0.3346, 0.6096], ["Si", 0.3351, 0.6653, 0.6064], ["Si", 0.3312, 0.1664, 0.6093], ["Si", 0.5001, 0.5002, 0.6086], ["Si", 0.6674, 0.8364, 0.6065], ["Si", 0.4994, 0.9997, 0.6081], ["Si", 0.6628, 0.3302, 0.6083], ["Si", 0.8334, 0.6647, 0.6106], ["Si", 0.8324, 0.167, 0.6097], ["C", 0.1653, 0.6638, 0.5937], ["C", 0.332, 0.0, 0.5936], ["C", 0.1637, 0.1669, 0.5946], ["C", 0.3321, 0.4973, 0.5938], ["C", 0.4984, 0.8327, 0.5927], ["C", 0.4965, 0.3324, 0.594], ["C", 0.6667, 0.6659, 0.5945], ["C", 0.8332, 0.0011, 0.5937], ["C", 0.6647, 0.1643, 0.5938], ["C", 0.8308, 0.4975, 0.5943], ["C", 0.9967, 0.831, 0.5941], ["C", 0.9988, 0.3317, 0.5944], ["Si", 0.1666, 0.6661, 0.552], ["Si", 0.3339, 0.001, 0.5521], ["Si", 0.1666, 0.1673, 0.5527], ["Si", 0.3334, 0.4993, 0.5521], ["Si", 0.5001, 0.8339, 0.5516], ["Si", 0.4997, 0.3336, 0.5524], ["Si", 0.6674, 0.6667, 0.5525], ["Si", 0.8343, 0.0012, 0.5522], ["Si", 0.667, 0.1665, 0.5523], ["Si", 0.8334, 0.5003, 0.5525], ["Si", 0.9992, 0.8333, 0.5524], ["Si", 0.0002, 0.3331, 0.5525], ["C", 0.1667, 0.5, 0.538], ["C", 0.3333, 0.8333, 0.538], ["C", 0.1667, 1.0, 0.538], ["C", 0.3333, 0.3333, 0.538], ["C", 0.5, 0.6667, 0.538], ["C", 0.5, 0.1667, 0.538], ["C", 0.6667, 0.5, 0.538], ["C", 0.8333, 0.8333, 0.538], ["C", 0.6667, 1.0, 0.538], ["C", 0.8333, 0.3333, 0.538], ["C", 0.0, 0.6667, 0.538], ["C", 0.0, 0.1667, 0.538], ["Si", 0.1667, 0.5, 0.496], ["Si", 0.3333, 0.8333, 0.496], ["Si", 0.1667, 1.0, 0.496], ["Si", 0.3333, 0.3333, 0.496], ["Si", 0.5, 0.6667, 0.496], ["Si", 0.5, 0.1667, 0.496], ["Si", 0.6667, 0.5, 0.496], ["Si", 0.8333, 0.8333, 0.496], ["Si", 0.6667, 1.0, 0.496], ["Si", 0.8333, 0.3333, 0.496], ["Si", 0.0, 0.6667, 0.496], ["Si", 0.0, 0.1667, 0.496], ["C", 0.1667, 0.6667, 0.482], ["C", 0.3333, 0.0, 0.482], ["C", 0.1667, 0.1667, 0.482], ["C", 0.3333, 0.5, 0.482], ["C", 0.5, 0.8333, 0.482], ["C", 0.5, 0.3333, 0.482], ["C", 0.6667, 0.6667, 0.482], ["C", 0.8333, 0.0, 0.482], ["C", 0.6667, 0.1667, 0.482], ["C", 0.8333, 0.5, 0.482], ["C", 0.0, 0.8333, 0.482], ["C", 0.0, 0.3333, 0.482], ["Si", 0.1667, 0.6667, 0.4401], ["Si", 0.3333, 0.0, 0.4401], ["Si", 0.1667, 0.1667, 0.4401], ["Si", 0.3333, 0.5, 0.4401], ["Si", 0.5, 0.8333, 0.4401], ["Si", 0.5, 0.3333, 0.4401], ["Si", 0.6667, 0.6667, 0.4401], ["Si", 0.8333, 0.0, 0.4401], ["Si", 0.6667, 0.1667, 0.4401], ["Si", 0.8333, 0.5, 0.4401], ["Si", 0.0, 0.8333, 0.4401], ["Si", 0.0, 0.3333, 0.4401], ["C", 1.0, 0.5, 0.4263], ["C", 0.1667, 0.8333, 0.4263], ["C", 0.0, 0.0, 0.4263], ["C", 0.1667, 0.3333, 0.4263], ["C", 0.3333, 0.6667, 0.4263], ["C", 0.3333, 0.1667, 0.4263], ["C", 0.5, 0.5, 0.4263], ["C", 0.6667, 0.8333, 0.4263], ["C", 0.5, 1.0, 0.4263], ["C", 0.6667, 0.3333, 0.4263], ["C", 0.8333, 0.6667, 0.4263], ["C", 0.8333, 0.1667, 0.4263], ["Si", 1.0, 0.5, 0.3843], ["Si", 0.1667, 0.8333, 0.3843], ["Si", 0.0, 0.0, 0.3843], ["Si", 0.1667, 0.3333, 0.3843], ["Si", 0.3333, 0.6667, 0.3843], ["Si", 0.3333, 0.1667, 0.3843], ["Si", 0.5, 0.5, 0.3843], ["Si", 0.6667, 0.8333, 0.3843], ["Si", 0.5, 1.0, 0.3843], ["Si", 0.6667, 0.3333, 0.3843], ["Si", 0.8333, 0.6667, 0.3843], ["Si", 0.8333, 0.1667, 0.3843], ["C", 0.1667, 0.6667, 0.3703], ["C", 0.3333, 0.0, 0.3703], ["C", 0.1667, 0.1667, 0.3703], ["C", 0.3333, 0.5, 0.3703], ["C", 0.5, 0.8333, 0.3703], ["C", 0.5, 0.3333, 0.3703], ["C", 0.6667, 0.6667, 0.3703], ["C", 0.8333, 0.0, 0.3703], ["C", 0.6667, 0.1667, 0.3703], ["C", 0.8333, 0.5, 0.3703], ["C", 0.0, 0.8333, 0.3703], ["C", 0.0, 0.3333, 0.3703], ["H", 0.1667, 0.6667, 0.3466], ["H", 0.3333, 0.0, 0.3466], ["H", 0.1667, 0.1667, 0.3466], ["H", 0.3333, 0.5, 0.3466], ["H", 0.5, 0.8333, 0.3466], ["H", 0.5, 0.3333, 0.3466], ["H", 0.6667, 0.6667, 0.3466], ["H", 0.8333, 0.0, 0.3466], ["H", 0.6667, 0.1667, 0.3466], ["H", 0.8333, 0.5, 0.3466], ["H", 0.0, 0.8333, 0.3466], ["H", 0.0, 0.3333, 0.3466], ["Si", 0.9995, 0.4989, 0.997], ["Si", 0.1706, 0.8364, 0.0001], ["Si", 0.9992, 0.9985, 0.0003], ["Si", 0.1698, 0.3377, 0.001], ["Si", 0.3371, 0.668, 0.9983], ["Si", 0.3311, 0.167, 0.9998], ["Si", 0.5051, 0.5017, 0.0008], ["Si", 0.6694, 0.8356, 0.0007], ["Si", 0.4983, 0.0041, 0.999], ["Si", 0.6689, 0.3333, 0.997], ["Si", 0.8389, 0.668, 0.001], ["Si", 0.8349, 0.1681, 0.9984], ["C", 0.1677, 0.6644, 0.0124], ["C", 0.3335, 0.002, 0.0146], ["C", 0.1651, 0.1679, 0.0143], ["C", 0.3378, 0.5026, 0.014], ["C", 0.5006, 0.8353, 0.013], ["C", 0.5023, 0.3334, 0.013], ["C", 0.6703, 0.6684, 0.0142], ["C", 0.8326, 0.0017, 0.0141], ["C", 0.6678, 0.1679, 0.0129], ["C", 0.834, 0.4983, 0.0131], ["C", 0.0023, 0.8333, 0.0147], ["C", 0.0001, 0.3342, 0.0132], ["Si", 0.1668, 0.6659, 0.0548], ["Si", 0.3337, 0.0007, 0.0557], ["Si", 0.1666, 0.1669, 0.0557], ["Si", 0.3344, 0.501, 0.0557], ["Si", 0.5, 0.8341, 0.0552], ["Si", 0.5012, 0.3334, 0.0552], ["Si", 0.6677, 0.6672, 0.0559], ["Si", 0.8335, 0.0011, 0.0556], ["Si", 0.6673, 0.1674, 0.0549], ["Si", 0.8338, 0.4994, 0.0551], ["Si", 0.0009, 0.8337, 0.0559], ["Si", 0.9998, 0.3338, 0.0552], ["C", 0.1667, 0.5, 0.0697], ["C", 0.3333, 0.8333, 0.0697], ["C", 0.1667, 1.0, 0.0697], ["C", 0.3333, 0.3333, 0.0697], ["C", 0.5, 0.6667, 0.0697], ["C", 0.5, 0.1667, 0.0697], ["C", 0.6667, 0.5, 0.0697], ["C", 0.8333, 0.8333, 0.0697], ["C", 0.6667, 1.0, 0.0697], ["C", 0.8333, 0.3333, 0.0697], ["C", 0.0, 0.6667, 0.0697], ["C", 0.0, 0.1667, 0.0697], ["Si", 0.1667, 0.5, 0.1117], ["Si", 0.3333, 0.8333, 0.1117], ["Si", 0.1667, 1.0, 0.1117], ["Si", 0.3333, 0.3333, 0.1117], ["Si", 0.5, 0.6667, 0.1117], ["Si", 0.5, 0.1667, 0.1117], ["Si", 0.6667, 0.5, 0.1117], ["Si", 0.8333, 0.8333, 0.1117], ["Si", 0.6667, 1.0, 0.1117], ["Si", 0.8333, 0.3333, 0.1117], ["Si", 0.0, 0.6667, 0.1117], ["Si", 0.0, 0.1667, 0.1117], ["C", 0.1667, 0.6667, 0.1256], ["C", 0.3333, 0.0, 0.1256], ["C", 0.1667, 0.1667, 0.1256], ["C", 0.3333, 0.5, 0.1256], ["C", 0.5, 0.8333, 0.1256], ["C", 0.5, 0.3333, 0.1256], ["C", 0.6667, 0.6667, 0.1256], ["C", 0.8333, 0.0, 0.1256], ["C", 0.6667, 0.1667, 0.1256], ["C", 0.8333, 0.5, 0.1256], ["C", 0.0, 0.8333, 0.1256], ["C", 0.0, 0.3333, 0.1256], ["Si", 0.1667, 0.6667, 0.1675], ["Si", 0.3333, 0.0, 0.1675], ["Si", 0.1667, 0.1667, 0.1675], ["Si", 0.3333, 0.5, 0.1675], ["Si", 0.5, 0.8333, 0.1675], ["Si", 0.5, 0.3333, 0.1675], ["Si", 0.6667, 0.6667, 0.1675], ["Si", 0.8333, 0.0, 0.1675], ["Si", 0.6667, 0.1667, 0.1675], ["Si", 0.8333, 0.5, 0.1675], ["Si", 0.0, 0.8333, 0.1675], ["Si", 0.0, 0.3333, 0.1675], ["C", 1.0, 0.5, 0.1813], ["C", 0.1667, 0.8333, 0.1813], ["C", 0.0, 0.0, 0.1813], ["C", 0.1667, 0.3333, 0.1813], ["C", 0.3333, 0.6667, 0.1813], ["C", 0.3333, 0.1667, 0.1813], ["C", 0.5, 0.5, 0.1813], ["C", 0.6667, 0.8333, 0.1813], ["C", 0.5, 1.0, 0.1813], ["C", 0.6667, 0.3333, 0.1813], ["C", 0.8333, 0.6667, 0.1813], ["C", 0.8333, 0.1667, 0.1813], ["Si", 1.0, 0.5, 0.2233], ["Si", 0.1667, 0.8333, 0.2233], ["Si", 0.0, 0.0, 0.2233], ["Si", 0.1667, 0.3333, 0.2233], ["Si", 0.3333, 0.6667, 0.2233], ["Si", 0.3333, 0.1667, 0.2233], ["Si", 0.5, 0.5, 0.2233], ["Si", 0.6667, 0.8333, 0.2233], ["Si", 0.5, 1.0, 0.2233], ["Si", 0.6667, 0.3333, 0.2233], ["Si", 0.8333, 0.6667, 0.2233], ["Si", 0.8333, 0.1667, 0.2233], ["C", 0.1667, 0.6667, 0.2373], ["C", 0.3333, 0.0, 0.2373], ["C", 0.1667, 0.1667, 0.2373], ["C", 0.3333, 0.5, 0.2373], ["C", 0.5, 0.8333, 0.2373], ["C", 0.5, 0.3333, 0.2373], ["C", 0.6667, 0.6667, 0.2373], ["C", 0.8333, 0.0, 0.2373], ["C", 0.6667, 0.1667, 0.2373], ["C", 0.8333, 0.5, 0.2373], ["C", 0.0, 0.8333, 0.2373], ["C", 0.0, 0.3333, 0.2373], ["H", 0.1667, 0.6667, 0.261], ["H", 0.3333, 0.0, 0.261], ["H", 0.1667, 0.1667, 0.261], ["H", 0.3333, 0.5, 0.261], ["H", 0.5, 0.8333, 0.261], ["H", 0.5, 0.3333, 0.261], ["H", 0.6667, 0.6667, 0.261], ["H", 0.8333, 0.0, 0.261], ["H", 0.6667, 0.1667, 0.261], ["H", 0.8333, 0.5, 0.261], ["H", 0.0, 0.8333, 0.261], ["H", 0.0, 0.3333, 0.261], ["La", 0.0581, 0.7153, 0.9263], ["O", 0.8353, 0.6567, 0.6465], ["O", 0.6465, 0.1466, 0.9093], ["Sn", 0.2226, 0.6058, 0.7963], ["O", 0.0142, 0.0489, 0.8516], ["O", 0.2386, 0.4038, 0.8494], ["Sn", 0.3922, 0.8882, 0.8575], ["Sn", 0.325, 0.8285, 0.6668], ["O", 0.5663, 0.6047, 0.8473], ["La", 0.0214, 0.8591, 0.6807], ["O", 0.875, 0.4775, 0.901], ["O", 0.8181, 0.6662, 0.8149], ["O", 0.5166, 0.5161, 0.9637], ["O", 0.5474, 0.3153, 0.8574], ["O", 0.2969, 0.6783, 0.8427], ["O", 0.8748, 0.3598, 0.7637], ["O", 0.9274, 0.3472, 0.7015], ["O", 0.9512, 0.2767, 0.9022], ["O", 0.1812, 0.6514, 0.691], ["O", 0.4848, 0.8156, 0.6912], ["Sn", 0.3404, 0.4958, 0.937], ["O", 0.9463, 0.1549, 0.7502], ["O", 0.6486, 0.32, 0.6435], ["O", 0.3496, 0.6636, 0.9617], ["O", 0.6039, 0.0133, 0.7358], ["La", 0.3551, 0.832, 0.7348], ["Sn", 0.4882, 0.1798, 0.8256], ["Sn", 0.4108, 0.601, 0.8702], ["O", 0.8623, 0.6452, 0.7161], ["La", 0.5501, 0.9048, 0.9268], ["O", 0.2872, 0.9376, 0.6983], ["Sn", 0.9622, 0.9033, 0.8854], ["O", 0.4887, 0.0077, 0.9634], ["O", 0.8285, 0.1667, 0.6453], ["La", 0.3259, 0.27, 0.6874], ["O", 0.9415, 0.2738, 0.8331], ["La", 0.9012, 0.5865, 0.7693], ["O", 0.1293, 0.9889, 0.9119], ["La", 0.4015, 0.1481, 0.9212], ["O", 0.1679, 0.399, 0.7869], ["O", 0.0059, 0.7589, 0.8663], ["La", 0.7265, 0.113, 0.7775], ["O", 0.3437, 0.6655, 0.6431], ["La", 0.0558, 0.1593, 0.9304], ["O", 0.4933, 0.9885, 0.6441], ["La", 0.6363, 0.7295, 0.8007], ["Sn", 0.4768, 0.3304, 0.7547], ["O", 0.8409, 0.6671, 0.9644], ["O", 0.7505, 0.8244, 0.6935], ["O", 0.8391, 0.1718, 0.9618], ["O", 0.3232, 0.1649, 0.6447], ["La", 0.7714, 0.4403, 0.6824], ["Sn", 0.0202, 0.0129, 0.7532], ["O", 0.5352, 0.8323, 0.873], ["Sn", 0.7044, 0.6858, 0.7271], ["O", 0.316, 0.3254, 0.9144], ["O", 0.8249, 0.9591, 0.9033], ["La", 0.728, 0.038, 0.6878], ["Sn", 0.8174, 0.3117, 0.9317], ["O", 0.2575, 0.5633, 0.9015], ["O", 0.9909, 0.4905, 0.6446], ["O", 0.5264, 0.6387, 0.9131], ["O", 0.6629, 0.8443, 0.6423], ["O", 0.8026, 0.8493, 0.7568], ["O", 0.1781, 0.3554, 0.9648], ["Sn", 0.5439, 0.6846, 0.6698], ["O", 0.9863, 0.491, 0.9604], ["O", 0.3042, 0.9945, 0.8349], ["O", 0.4206, 0.7464, 0.7832], ["O", 0.3202, 0.1689, 0.9645], ["O", 0.0618, 0.6278, 0.812], ["O", 0.1456, 0.594, 0.7535], ["O", 0.6716, 0.3305, 0.9605], ["O", 0.0711, 0.8593, 0.7658], ["Sn", 0.108, 0.2485, 0.8209], ["O", 0.1744, 0.8365, 0.9647], ["La", 0.0573, 0.8726, 0.8183], ["O", 0.165, 0.8266, 0.6423], ["Sn", 0.0482, 0.3728, 0.7421], ["O", 0.4976, 0.5063, 0.6452], ["O", 0.1711, 0.346, 0.6464], ["O", 0.5164, 0.5614, 0.7052], ["La", 0.051, 0.4668, 0.8679], ["Sn", 0.6949, 0.6843, 0.9405], ["O", 0.9955, 0.9946, 0.645], ["O", 0.9833, 0.9873, 0.9653], ["O", 0.758, 0.9611, 0.8133], ["La", 0.7451, 0.55, 0.8616], ["O", 0.5503, 0.3183, 0.7136], ["O", 0.8203, 0.7042, 0.9067], ["O", 0.6697, 0.8293, 0.9639], ["O", 0.5657, 0.2359, 0.7854], ["O", 0.193, 0.3908, 0.7097], ["La", 0.7788, 0.0669, 0.8617], ["O", 0.3399, 0.9038, 0.8989], ["Sn", 0.1083, 0.4521, 0.6752], ["O", 0.5708, 0.0542, 0.8356], ["O", 0.1089, 0.0634, 0.7134], ["O", 0.1168, 0.1065, 0.7939], ["O", 0.6392, 0.5467, 0.7623]]}, "definitions": "The barrier for holes is the channel's valence edge less the insulator's, and that for electrons is the insulator's conduction edge less the channel's. By our own rule, the glass's valence edge passes over one filled level for every 20 anions, which in oxides usually puts it 0.2 to 0.7 eV under the highest, and with nitrogen can put it further. Its conduction edge passes over up to as many empty levels that are spread over fewer than ten atoms.", "notes_on_the_results": {"why_null": "Most of this design's stacks have no gap, so charge can cross their interfaces and pin the line-up. The mean barriers are left null, as are those of each stack with no gap."}, "run_times": ["r²SCAN and HSE06 on the channel's crystal (8 atoms): 8 s on 16 vCPUs (Intel Xeon).", "melt, quench and vibrations of the glass with PET-MAD, 6 runs (99 atoms): 1,789 to 1,853 s each on 4 vCPUs (AMD EPYC).", "r²SCAN relaxation of the glass in the DFT code, 6 runs (99 atoms): 141 to 544 s each on 16 vCPUs (AMD EPYC).", "levels of the glass in the DFT code, once with HSE06 and twice with dielectric-dependent PBE0, 6 runs (99 atoms): 330 to 465 s each on 16 vCPUs (AMD EPYC).", "melt and quench of the insulator on the channel with PET-MAD, 10 runs (268 atoms): 688 to 6,165 s each on 16 vCPUs (AMD EPYC, Intel Xeon).", "r²SCAN relaxation of the stack in the DFT code, 10 runs (364 atoms): 269 to 639 s each on 16 vCPUs (AMD EPYC, Intel Xeon)."]}